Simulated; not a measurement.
{"title": "Ligand's decomposition on a metal, on bare Ta(110): first Cp is adsorbed alone; and in this step it breaks at its C–H bond", "sort": "ligand's decomposition on a metal", "process": "Steps of this sort occur in chemical vapour and atomic layer deposition. These molecules and this surface are one of many combinations that were calculated for comparison, and need not be a working process.", "equation": "C₅H₅* → C₅H₄* + H*", "notation": "A star marks what is bound to the surface.", "surface": "bare Ta(110), carrying the product of CpH → C₅H₅* + H", "molecules": ["CpH, cyclopentadiene"], "series": [{"series": "on several surfaces: first Cp is adsorbed alone; and in this step it breaks at its C–H bond", "what_changes": "the surface", "here": "bare Ta(110)"}, {"series": "on bare Ta(110): first L is adsorbed alone; and in this step it breaks at its C–H bond", "what_changes": "the ligand L", "here": "Cp"}], "method": {"slab": "The slab was cut from the bulk crystal, with 4 atomic layers. The lowest 2 are held at the bulk's places. The cell has r²SCAN+rVV10's own lattice constants. For this record DFT relaxed all but the 32 held atoms of the slab's 74 (Ta₆₄C₅H₅), in a periodic cell of 11.41 by 11.41 Å at 109° (1.23 nm²) that is 22.5 Å high.", "dft": "Plane-wave PAW DFT in our DFT code, with a cutoff of 510 eV (around which the plane waves fade out), a 3×3 mesh of k-points shifted from Γ by 0.5 and 0.5 of a step, Gaussian smearing of 0.2 eV and a dipole correction. Structures were converged on r²SCAN+rVV10's own forces, to 0.03 eV/Å unless a doubt says otherwise, by our optimiser, in which a learned potential only chooses the next point. Each energy is then a single point with a search for lower electronic states, magnetic ones included. The values in rev-vdW-DF2 and RPBE are such single points on r²SCAN+rVV10's structures, and not those methods' own minima or saddles. RPBE has no dispersion term, so can put a state that dispersion binds, as it does a large adsorbed molecule, far too high.", "search": "Paths were searched with the potential PET-MAD (PET-MAD-S 1.6, learned from r²SCAN without spin), with D3(BJ) added. From 6 choices of reacting atoms it relaxed 195 poses with the bonds half made, tried to climb from 7 of them to saddles, and drove the bonds from 20 other starts, and found 21 paths, repeats included. The choices were of these sorts: with the ligand's H brought to a Ta atom bonded to two C and ten Ta; with the ligand's H brought to a Ta atom bonded to three C and ten Ta; with the ligand's H brought to a Ta atom bonded to ten Ta. A second learned potential made 127 further searches for saddles. The path that is given began as the second potential's proposal. 5 of the lowest paths were then tried in DFT. The record gives one that runs downhill from the gas if there is one, and otherwise the lowest, preferring those without side reactions. Each saddle has a negative curvature in DFT, and was followed down on both sides. A lower path, or another reaction altogether, may exist.", "zero_point_terms": "They are harmonic, from the vibrations of 15 atoms at and around the reacting bonds, with all the others held. Each is for r²SCAN+rVV10's own states, and needn't suit a method whose value is between others.", "warnings": "The optimiser's points go through the program's interface for dynamics, which can warn of a trajectory's energy whenever the search jumps to an unrelated structure. A real change of electronic state at a given structure shows against its single point, and is then listed as a doubt."}, "known_errors": ["This sort of step passed our check against measurements. Against 3 measured barriers to breaking a C–H bond of an alkyl or of formate, on Cu and Al, with zero-point terms added, r²SCAN+rVV10 was off by 0.17 eV on average (16% of their mean size), and too low in each. On the same structures the error was 0.20 eV (19%) in rev-vdW-DF2, 0.23 eV (22%) in RPBE. Of 2 differences over 0.3 eV between those cases, r²SCAN+rVV10 had the right sign in 2, and was off by 0.21 eV (30%) on average. One reference rests on a desorption peak with an assumed prefactor, and no other bond or metal was checked.", "In 97 random steps of this kind, searched with one potential, a second search with twice the tries found a path more than 0.1 eV lower, or one with no barrier, in 16, where barriers averaged 0.9 eV. Three slower ones hadn't ended, and neither search can find a mechanism that wasn't among its routes.", "On our structures, mostly of non-metals, VASP's single points repeated 133 of r²SCAN+rVV10's barriers to 0.008 eV on average (1% of their mean size), and 159 reaction energies to 0.012 eV (1%). A finer k-mesh moved such values by under 0.01 eV on average (under 1%), and by 0.17 eV at most.", "Energies are electronic ones, extrapolated to no smearing, with no zero-point, thermal or entropy terms and no spin–orbit coupling. They hold for this slab and coverage, and the slab's size wasn't varied for this case."], "reacting_bonds": {"site_and_mechanism": "with the ligand's H brought to a Ta atom bonded to ten Ta", "bonds_to_break": ["C66–H71"], "pairs_that_the_search_drew_together": ["H71–Ta51"], "bonds_free_to_break_or_stay": ["C65–Ta61", "C65–Ta62", "C66–Ta50", "C66–Ta62", "C67–Ta50", "C68–Ta49", "C68–Ta50", "C69–Ta49", "C69–Ta61"]}, "outcome": "One saddle was found on the path.", "values": [{"quantity": "barrier", "definition": "The energy of the saddle less that of the surface before the step.", "eV": {"r²SCAN+rVV10": 0.76, "rev-vdW-DF2": 0.81, "RPBE": 0.87}, "agreement": "The slab's 2 methods with dispersion span 0.05 eV, or 7% of r²SCAN+rVV10's value.", "zero_point_term_to_add_eV": {"r²SCAN+rVV10": -0.16}}, {"quantity": "reverse barrier", "definition": "The energy of the saddle less that of the path's end.", "eV": {"r²SCAN+rVV10": 1.39, "rev-vdW-DF2": 1.24, "RPBE": 1.23}, "agreement": "The slab's 2 methods with dispersion span 0.15 eV, or 11% of r²SCAN+rVV10's value.", "zero_point_term_to_add_eV": {"r²SCAN+rVV10": -0.05}}, {"quantity": "reaction energy", "definition": "The energy of the path's end less that of the surface before the step. It's negative where the step releases energy. The product is the minimum in which this path ends, and may not be the lowest.", "eV": {"r²SCAN+rVV10": -0.62, "rev-vdW-DF2": -0.43, "RPBE": -0.36}, "agreement": "The slab's 2 methods with dispersion agree on the sign, and span 0.19 eV, or 31% of r²SCAN+rVV10's value. RPBE, without dispersion, has the same sign as r²SCAN+rVV10.", "zero_point_term_to_add_eV": {"r²SCAN+rVV10": -0.1}}, {"quantity": "reaction energy to the lowest product found", "definition": "The same equation's energy, to the lowest product of a separate search over sites and conformers, which a learned potential proposed and DFT relaxed. No path to that product was calculated. This case's series take this value. Its route or site, before it relaxed: with the ligand's H brought to a Ta atom bonded to three C and ten Ta. In it C65 is bonded to H70, C66, C69 and Ta62; C66 is bonded to H71, C65, C67 and Ta62; C67 is bonded to H72, C66, C68, Ta62 and Ta63; C68 is bonded to C69, C67, Ta51, Ta62 and Ta50; C69 is bonded to H74, C65, C68, Ta62 and Ta50; H73 is bonded to Ta50, Ta54 and Ta49.", "eV": {"r²SCAN+rVV10": -0.91, "rev-vdW-DF2": -0.71, "RPBE": -0.65}, "agreement": "The slab's 2 methods with dispersion agree on the sign, and span 0.20 eV, or 22% of r²SCAN+rVV10's value. RPBE, without dispersion, has the same sign as r²SCAN+rVV10."}], "rate_constants": {"about": "log₁₀ of rates in s⁻¹ over one saddle at one site, by harmonic transition-state theory. Each takes its method's energies, and r²SCAN+rVV10's quantum vibrations of the atoms that the zero-point terms cover, with those under 50 cm⁻¹ raised to that. The spread is that of the methods with dispersion. It isn't the whole error, since tunnelling, other paths, anharmonic motion and the other atoms' entropy are left out. None is given where a barrier is too low for the theory, or from a molecule that the method binds by under 3kT. They haven't been checked against measurements, and aren't rates of growth or etching.", "tables": [{"of": "From the surface before the step over the saddle.", "rates": [{"celsius": 100, "log10_per_second": {"r²SCAN+rVV10": 5.0, "rev-vdW-DF2": 4.3, "RPBE": 3.5}, "spread_in_decades": 0.7}, {"celsius": 200, "log10_per_second": {"r²SCAN+rVV10": 6.8, "rev-vdW-DF2": 6.3, "RPBE": 5.6}, "spread_in_decades": 0.5}, {"celsius": 300, "log10_per_second": {"r²SCAN+rVV10": 8.0, "rev-vdW-DF2": 7.6, "RPBE": 7.0}, "spread_in_decades": 0.4}, {"celsius": 400, "log10_per_second": {"r²SCAN+rVV10": 8.8, "rev-vdW-DF2": 8.5, "RPBE": 8.0}, "spread_in_decades": 0.3}]}, {"of": "Backwards from the path's end over the saddle.", "rates": [{"celsius": 100, "log10_per_second": {"r²SCAN+rVV10": -5.1, "rev-vdW-DF2": -3.0, "RPBE": -2.9}, "spread_in_decades": 2.1}, {"celsius": 200, "log10_per_second": {"r²SCAN+rVV10": -1.2, "rev-vdW-DF2": 0.4, "RPBE": 0.5}, "spread_in_decades": 1.6}, {"celsius": 300, "log10_per_second": {"r²SCAN+rVV10": 1.4, "rev-vdW-DF2": 2.7, "RPBE": 2.8}, "spread_in_decades": 1.3}, {"celsius": 400, "log10_per_second": {"r²SCAN+rVV10": 3.1, "rev-vdW-DF2": 4.3, "RPBE": 4.3}, "spread_in_decades": 1.2}]}]}, "states": {"about": "All of these are r²SCAN+rVV10's, unless a key names another method. An atom's number is its place in the cell, and a bonded neighbour is any atom within about 1.3 times the sum of the covalent radii, which at a saddle can be a mere contact. Energies count from the surface before the step, with any arriving gas far away. An imaginary wavenumber is from DFT's curvature along a direction that the optimiser's model gave, so its size is a lower limit. Stiff vibrations are the harmonic ones above 1300 cm⁻¹, of the atoms around the reacting bonds alone. A d band's centre is taken from 10 eV below the Fermi level to 5 eV above. The dipole is the whole cell's, and is positive where its positive end is on top.", "in_order": [{"state": "the surface before the step", "is": "a minimum", "energy_eV": 0.0, "lengths_Å": {"C66–H71": 1.09, "H71–Ta51": 3.42, "C65–Ta61": 2.32, "C65–Ta62": 2.43, "C66–Ta50": 2.45, "C66–Ta62": 2.37, "C67–Ta50": 2.22, "C68–Ta49": 2.37, "C68–Ta50": 2.45, "C69–Ta49": 2.43, "C69–Ta61": 2.32}, "stiff_vibrations_per_cm": [1314, 1316, 3052, 3060, 3065, 3073, 3211], "bonded_neighbours_Å": {"Ta49": "C68 2.37, C69 2.43, 10 Ta at 2.85 to 3.36", "Ta50": "C67 2.22, C66 2.45, C68 2.45, 10 Ta at 2.85 to 3.49", "Ta51": "10 Ta at 2.76 to 3.34", "Ta61": "C65 2.32, C69 2.32, 10 Ta at 2.81 to 3.49", "Ta62": "C66 2.37, C65 2.43, 10 Ta at 2.85 to 3.36", "C65": "H70 1.09, C66 1.51, C69 1.53, Ta61 2.32, Ta62 2.43", "C66": "H71 1.09, C67 1.45, C65 1.51, Ta62 2.37, Ta50 2.45", "C67": "H72 1.08, C68 1.45, C66 1.45, Ta50 2.22", "C68": "H73 1.09, C67 1.45, C69 1.51, Ta49 2.37, Ta50 2.45", "C69": "H74 1.09, C68 1.51, C65 1.53, Ta61 2.32, Ta49 2.43", "H71": "C66 1.09"}, "bader_charges_e": {"Ta49": 0.35, "Ta50": 0.43, "Ta51": -0.13, "Ta61": 0.41, "Ta62": 0.35, "C65": -0.43, "C66": -0.39, "C67": -0.22, "C68": -0.39, "C69": -0.42, "H71": 0.04}, "work_function_eV": 4.22, "d_band_centres_from_the_fermi_level_eV": {"Ta49": 0.55, "Ta50": 0.41, "Ta51": 0.59, "Ta61": 0.36, "Ta62": 0.54}, "dipole_e_Å": 0.55}, {"state": "the path's start", "is": "a minimum", "energy_eV": -0.02, "lengths_Å": {"C66–H71": 1.1, "H71–Ta51": 2.36, "C65–Ta61": 3.4, "C65–Ta62": 2.58, "C66–Ta50": 2.24, "C66–Ta62": 3.39, "C67–Ta50": 2.35, "C68–Ta49": 2.95, "C68–Ta50": 2.43, "C69–Ta49": 2.91, "C69–Ta61": 3.05}, "other_bonds_since_the_reactants": "Ta50–C65, Ta50–C69 and Ta51–C66 formed"}, {"state": "the saddle", "is": "a saddle", "energy_eV": 0.76, "lengths_Å": {"C66–H71": 1.48, "H71–Ta51": 1.91, "C65–Ta61": 3.48, "C65–Ta62": 2.54, "C66–Ta50": 2.24, "C66–Ta62": 3.16, "C67–Ta50": 2.36, "C68–Ta49": 3.42, "C68–Ta50": 2.44, "C69–Ta49": 3.19, "C69–Ta61": 3.38}, "imaginary_wavenumber_per_cm": 1265, "stiff_vibrations_per_cm": [1338, 1354, 1545, 2833, 2936, 3139, 3158], "bonded_neighbours_Å": {"Ta49": "10 Ta at 2.72 to 3.31", "Ta50": "C66 2.24, C65 2.26, C67 2.36, C69 2.37, C68 2.44, 10 Ta at 2.87 to 3.33", "Ta51": "H71 1.91, C66 2.25, 10 Ta at 2.79 to 3.40", "Ta61": "10 Ta at 2.76 to 3.31", "Ta62": "C65 2.54, 10 Ta at 2.78 to 3.40", "C65": "H70 1.11, C69 1.45, C66 1.46, Ta50 2.26, Ta62 2.54", "C66": "C65 1.46, C67 1.47, Ta50 2.24, Ta51 2.25", "C67": "H72 1.10, C68 1.44, C66 1.47, Ta50 2.36, Ta55 2.76", "C68": "H73 1.09, C69 1.43, C67 1.44, Ta50 2.44", "C69": "H74 1.08, C68 1.43, C65 1.45, Ta50 2.37", "H71": "Ta51 1.91"}, "bader_charges_e": {"Ta49": -0.07, "Ta50": 0.52, "Ta51": 0.33, "Ta61": -0.09, "Ta62": 0.11, "C65": -0.34, "C66": -0.46, "C67": -0.28, "C68": -0.2, "C69": -0.21, "H71": -0.14}, "work_function_eV": 4.32, "dipole_e_Å": 0.48, "other_bonds_since_the_reactants": "Ta50–C65, Ta51–C66 and Ta55–C67 formed"}, {"state": "the path's end", "is": "a minimum", "energy_eV": -0.62, "lengths_Å": {"C66–H71": 2.93, "H71–Ta51": 2.07, "C65–Ta61": 4.39, "C65–Ta62": 3.27, "C66–Ta50": 2.3, "C66–Ta62": 3.89, "C67–Ta50": 2.36, "C68–Ta49": 3.35, "C68–Ta50": 2.47, "C69–Ta49": 3.65, "C69–Ta61": 3.98}, "stiff_vibrations_per_cm": [1365, 1392, 1491, 2243, 3178, 3200, 3220], "bonded_neighbours_Å": {"Ta49": "10 Ta at 2.72 to 3.31", "Ta50": "C66 2.30, C67 2.36, C65 2.40, C69 2.45, C68 2.47, 10 Ta at 2.84 to 3.45", "Ta51": "H71 2.07, C66 2.26, 10 Ta at 2.80 to 3.29", "Ta61": "10 Ta at 2.72 to 3.37", "Ta62": "H71 2.05, 10 Ta at 2.77 to 3.33", "C65": "H70 1.08, C69 1.42, C66 1.46, Ta50 2.40", "C66": "C65 1.46, C67 1.48, Ta51 2.26, Ta50 2.30, Ta55 2.38", "C67": "H72 1.16, C68 1.44, C66 1.48, Ta55 2.34, Ta50 2.36, Ta54 2.44", "C68": "H73 1.08, C69 1.42, C67 1.44, Ta50 2.47", "C69": "H74 1.08, C68 1.42, C65 1.42, Ta50 2.45", "H71": "Ta63 1.91, Ta62 2.05, Ta51 2.07"}, "bader_charges_e": {"Ta49": -0.11, "Ta50": 0.51, "Ta51": 0.53, "Ta61": -0.13, "Ta62": 0.12, "C65": -0.16, "C66": -0.67, "C67": -0.56, "C68": -0.21, "C69": -0.14, "H71": -0.62}, "work_function_eV": 4.3, "dipole_e_Å": 0.49, "other_bonds_since_the_reactants": "Ta50–C65, Ta50–C69, Ta51–C66, Ta54–C67, Ta55–C66, Ta55–C67, Ta55–H72, Ta62–H71 and 1 more formed"}]}, "structures": {"about": "Positions in Å of the reacting groups and the atoms that hold them, with the vacuum along +z. The slab is periodic in its plane, so two bonded atoms may be printed a cell apart. The minima and saddles are r²SCAN+rVV10's.", "the path's start": "Ta49 3.87 5.36 12.92; Ta50 2.86 8.06 12.96; Ta51 1.83 10.83 12.91; Ta54 5.74 8.01 12.92; Ta55 4.79 10.74 12.89; Ta61 0.97 5.35 12.89; Ta62 -0.09 8.11 12.91; Ta63 -1.02 10.81 12.91; C65 1.63 8.06 14.84; C66 2.47 9.27 14.81; C67 3.87 8.84 14.94; C68 3.89 7.40 15.06; C69 2.53 6.91 14.98; H70 0.59 8.06 15.21; H71 2.11 10.25 15.17; H72 4.68 9.48 15.29; H73 4.73 6.82 15.43; H74 2.23 5.93 15.34", "the saddle": "Ta49 3.87 5.33 12.92; Ta50 2.88 8.03 12.99; Ta51 1.83 10.87 12.91; Ta54 5.75 8.01 12.92; Ta55 4.81 10.75 12.91; Ta61 0.96 5.34 12.86; Ta62 -0.09 8.07 12.91; Ta63 -0.99 10.79 12.95; C65 1.57 8.15 14.83; C66 2.21 9.44 14.60; C67 3.63 9.23 14.89; C68 3.85 7.85 15.23; C69 2.59 7.18 15.19; H70 0.50 8.05 15.11; H71 1.03 10.34 14.56; H72 4.35 10.03 15.12; H73 4.77 7.43 15.62; H74 2.41 6.18 15.57", "the path's end": "Ta49 3.88 5.31 12.91; Ta50 2.93 7.98 13.10; Ta51 1.90 10.83 12.96; Ta54 5.83 7.98 12.86; Ta55 4.70 10.76 12.99; Ta61 0.98 5.41 12.84; Ta62 0.00 8.14 12.93; Ta63 -1.02 10.84 12.86; C65 2.23 8.89 15.21; C66 3.15 9.78 14.52; C67 4.43 9.04 14.56; C68 4.24 7.75 15.18; C69 2.87 7.66 15.52; H70 1.23 9.14 15.53; H71 0.29 9.91 13.90; H72 5.48 9.53 14.62; H73 5.02 7.09 15.54; H74 2.41 6.82 16.03"}, "run_times": ["search for the lowest product with the learned potential PET-MAD and D3(BJ), 2 runs (74 to 75 atoms): 167 to 341 s each on 16 vCPUs (AMD EPYC, Intel Xeon).", "first guesses at the step's saddles with the learned potential PET-MAD and D3(BJ), 2 runs (74 to 75 atoms): 215 to 221 s each on 16 vCPUs (AMD EPYC).", "relaxations with a learned potential, and not DFT, 2 runs (74 atoms): 15 to 47 s each on one shared H100.", "checks of the proposed structures with the learned potential PET-MAD and D3(BJ), 3 runs (74 to 75 atoms): 24 to 66 s each on 8 vCPUs (AMD EPYC, Intel Xeon).", "r²SCAN+rVV10 relaxation in our DFT code, with the learned potential PET-MAD choosing the steps, 9 runs (64 to 74 atoms): 275 to 697 s each on 16 vCPUs (AMD EPYC, Intel Xeon, Intel Xeon Platinum 8375C).", "r²SCAN+rVV10 single point in our DFT code, with a search for lower electronic states, 12 runs (64 to 74 atoms): 1,048 to 4,061 s each on 16 vCPUs (AMD EPYC, AMD EPYC 9755, Intel Xeon, Intel Xeon 6975P-C).", "r²SCAN+rVV10 relaxation of a molecule in our DFT code, with the learned potential PET-MAD choosing the steps (11 atoms): 28 s on 8 vCPUs (AMD EPYC).", "r²SCAN+rVV10 single point of a molecule in our DFT code, with a search for lower electronic states (11 atoms): 58 s on 8 vCPUs (AMD EPYC).", "search for the step's paths with the learned potential PET-MAD and D3(BJ) (74 atoms): 1,062 s on 16 vCPUs (AMD EPYC).", "searches for saddles and their ends with a learned potential, and not DFT, 3 runs (74 atoms): 3 to 23 s each on one shared H100.", "turning groups about their bonds, with no energies: 3 s on 4 vCPUs (Intel Xeon).", "r²SCAN+rVV10 search for saddles and their ends in our DFT code, with the learned potential PET-MAD choosing the steps (74 atoms): 5,157 s on 16 vCPUs (AMD EPYC).", "rev-vdW-DF2 single point in our DFT code, with a search for lower electronic states, 2 runs (74 atoms): 685 to 951 s each on 16 vCPUs (AMD EPYC 9755, Intel Xeon).", "RPBE single point in our DFT code, with a search for lower electronic states, 2 runs (74 atoms): 604 to 731 s each on 16 vCPUs (Intel Xeon).", "rev-vdW-DF2 single points on 2 structures in our DFT code, with a search for lower electronic states (74 atoms): 1,488 s on 16 vCPUs (Intel Xeon 6975P-C).", "RPBE single points on 2 structures in our DFT code, with a search for lower electronic states (74 atoms): 1,616 s on 16 vCPUs (Intel Xeon 6975P-C).", "r²SCAN+rVV10 force constants by finite differences in our DFT code, 3 runs (74 atoms): 6,134 to 8,259 s each on 16 vCPUs (Intel Xeon)."]}